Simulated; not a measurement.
{"formula": "Zn2P2O7", "space_group": "C2/m", "property": "self-trapping of a carrier as a small polaron", "of": {"carrier": "electron"}, "method": {"name": "r²SCAN supercell at one k-point, searched from several distortions in PBEsol, with the carrier's self-interaction avoided by taking its energy from an orbital of the distorted, neutral cell and its forces from a run with a twentieth of it, and corrected for the cell's size", "program": "VASP 6.6.1, with our DFT code for the permittivities, and pydefect 0.10.1 for the correction", "known_error": "In 34 cases in oxides and halides, of which only three were free holes, it agreed with measurement on whether a carrier traps itself."}, "notes": ["A starting distortion around a single atom was calculated for Zn and P, and for no other element.", "Only a few of the crystal's bonds and sites were distorted, so a trap elsewhere isn't ruled out.", "The remaining notes are on the crystal's structure and ground state.", "A real form can lie above another if it is made at high pressure or temperature. DFT can also misrank two forms, as r²SCAN puts rutile above anatase, and hcp Co above bcc.", "The gap in r²SCAN is typically 20 to 30% too narrow, by our tests."], "values": {"trapping_energy_eV": 0.0}, "structure": {"cell": {"a": 6.563, "b": 8.263, "c": 4.513, "beta": 104.86}, "sites": [["Zn", "4g", 0, 0.3094, 0], ["P", "4i", 0.2157, 0, 0.4071], ["O", "2c", 0, 0, 0.5], ["O", "4i", 0.382, 0, 0.7136], ["O", "8j", 0.2224, 0.153, 0.222]], "relaxed_in": "r²SCAN", "starting_structure": "a calculated one from the Materials Project"}, "ground_state": {"method": "r²SCAN", "program": "our DFT code", "energy_above_hull_meV_per_atom": 10, "magnetic_order": "none"}, "notes_on_the_results": {"notes": ["The supercell has 88 atoms, and its images lie 9.7 Å apart. In that cell, at one k-point, VASP relaxed three starting distortions with PBEsol, in which none bound the electron, and then the likeliest that hadn't stayed localised with r²SCAN. In r²SCAN, at that k-point, the undistorted cell's lowest empty orbital is 45% on O, 44% on Zn and 11% on P, counting only what lies within spheres about the atoms, which would miss much of it if it is s-like.", "No self-trapped electron was found. Held on a single Zn (one with 6 O neighbours), it costs 0.3 eV more than a free one in PBEsol. From the likeliest other starting structure it spread through the cell in both functionals, even when the forces that it exerts on the atoms were artificially increased. So the trapping energy is given as 0. A large polaron, wider than the cell, isn't ruled out.", "The remaining notes are on the crystal's structure and ground state.", "The crystal lies 10 meV per atom above another structure of this formula, one from the Materials Project in space group Pbcm."]}, "run_times": {"this_property": ["Our DFT code, r²SCAN single point (11 atoms, 80 k-points): 6 s on 4 vCPUs (Intel Xeon).", "Our DFT code, r²SCAN DFPT Γ-point phonons, permittivity and Born charges with their ground state (11 atoms, 80 k-points): 1.7 min on 16 vCPUs (Intel Xeon).", "pydefect, finite-size charge corrections, 2 runs: 3 to 5 s each on 4 vCPUs (Intel Xeon)."]}}